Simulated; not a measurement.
{"formula": "CrN", "space_group": "P-6m2", "property": "surface energy and work function", "of": {"face": "(1 0 -1 1)", "terminations": ["N, with Cr at 0.29 Å beneath it as cut", "Cr, with N at 0.29 Å beneath it as cut"]}, "method": {"name": "r²SCAN on a slab", "program": "dft", "known_error": "In our r²SCAN tests on four faces of Fe and Ni, work functions were 0.25 to 1.0 eV too low, and Fe's mean surface energy matched measurement; other magnets' are untested."}, "notes": ["The slab was started in the crystal's magnetic order, and no other was tried at the face.", "The surface stress is rough: in our test on one face of a metal, it went from 0.8 to 1.9 N/m with the mesh and the thickness.", "The moments are sizes, for each element's outermost atoms, however deep those lie. Each is within a sphere whose radius is about 0.4 of its atom's shortest bond, so a change in that bond at the face changes the value by that alone.", "The cut breaks 30.9 Cr–Cr (2.60 to 2.81 Å) and 30.9 Cr–N (2.05 to 2.06 Å) bonds per nm², for the two new faces together.", "The slab's two sides differ, so its energy and stress are their means, and any pair of numbers is in the order of the terminations.", "The slab is bare and stoichiometric. A learned potential (PET-OMat) chose its cut and starting positions, from which r²SCAN relaxed it, with its middle held. A reconstruction may have been missed, and no other thickness was tried.", "The remaining notes are on the crystal's structure and ground state.", "r²SCAN can give a metal moments that are too large, or that the real one lacks, and can choose the wrong order."], "caution": "The crystal's structure or ground state is in some doubt; see the notes after the results.", "structure": {"cell": {"a": 2.745, "c": 2.6}, "sites": [["Cr", "1a", 0, 0, 0], ["N", "1d", "1/3", "2/3", 0.5]], "relaxed_in": "r²SCAN", "starting_structure": "a calculated one from the Alexandria database", "slab": {"atoms": 48, "thickness_A": 10.5, "surface_cell": {"a": 3.76, "b": 10.3, "gamma": 89.0}}}, "values": {"mean_surface_energy_J_per_m2": 1.74, "work_function_eV": [4.72, 3.47], "mean_tensile_surface_stress_averaged_over_directions_N_per_m": 4.1, "outer_atoms_move_out_from_slab_middle_A": [{"N": -0.1}, {"Cr": -0.11}], "moment_within_spheres_of_topmost_atoms_μB": [{"Cr": 1.94}, {"Cr": {"least": 2.15, "greatest": 2.46}}], "their_moment_within_spheres_in_the_crystal_μB": [{"Cr": 1.79}, {"Cr": 1.79}]}, "ground_state": {"method": "r²SCAN", "program": "dft", "energy_above_hull_meV_per_atom": 333, "magnetic_order": "antiferromagnetic"}, "notes_on_the_results": {"notes": ["The remaining notes are on the crystal's structure and ground state.", "The crystal lies 333 meV per atom above another structure of this formula, a measured one (COD 9016422) in space group Fm-3m.", "In its magnetic order, a distortion strains the crystal by up to 0.8% and shifts atoms by up to 0.05 Å, which is averaged out in the structure that is given."]}, "run_times": {"this_property": ["The learned potential PET-OMat, first guess at the structure, which DFT may not use (8 atoms): 11 s on 4 vCPUs (AMD EPYC).", "The learned potential PET-OMat, screening and relaxations of candidate slabs, 4 runs: from 43 s (at most 96 atoms, 1 face) to 2.1 min (at most 96 atoms, 9 faces) on 16 vCPUs (AMD EPYC), summing to 4.6 min.", "r²SCAN relaxation in a fixed cell, 3 runs (spin-polarised, cell with vacuum): from 43 s (24 atoms, 100 k-points, 6 steps) to 3.5 min (32 atoms, 56 k-points, 8 steps) on 16 vCPUs (AMD EPYC), summing to 6.3 min.", "r²SCAN single point, 6 runs (spin-polarised): from 16 s (8 atoms, 3,150 k-points) to 5.8 min (48 atoms, 90 k-points, cell with vacuum) on 16 vCPUs (AMD EPYC), summing to 10 min.", "Together these used 5.7 vCPU-hours.", "These runs were for 3 cuts of its faces together."]}}